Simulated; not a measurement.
{"film": "amorphous In–Zn oxide (In:Zn = 5:1)", "defect": "an oxygen vacancy", "method": "Plane-wave PAW DFT in VASP 6.6.1, with the potentials In_d, Ga_d_GW, Zn, O and H, at 450 eV, in a periodic amorphous cell of about 72 metal atoms, made self-consistent at the one k-point (¼, ¼, ¼). Each run begins with a rough one in PBEsol, which in a charged cell gives a BRMIX warning, as it starts from neutral atoms. Every run is a single point at a structure that r²SCAN relaxed in our DFT code, in a cell that a learned potential had quenched. A defect's structure is a minimum from a search about one site. It needn't be the lowest there, nor its charge the stable one. The cell has one defect for about 100 O, and a uniform background cancels any charge. Its O are matched to the perfect film's by the least movement, which also names any vacant site, and a distance from the defect is from the nearest of that site and its H. The O K edge is the absorption of X-rays by one O's 1s electron, in the dipole approximation, as the mean of three polarisations. The cell is made self-consistent, without spin, with a whole 1s electron or half of one taken from that O and from the cell, in the meta-GGA r²SCAN or LAK. With that density held, the empty levels are found at four special k-points. A line's energy is its level, plus the cost in total energy of the whole hole in the same functional, plus one constant for each method, which puts crystalline ZnO's highest peak at 537.6 eV, the median of seven published spectra, which span 1.1 eV. Lines are Gaussians, 1 eV wide at half height, and there are no vibrations or excitations of a second electron. Everything is for 528 to 548 eV. The edge is where the cross-section first reaches 0.25 Mb, the mean energy is weighted by it, and a peak is a maximum that stands out by 3% of the highest. An initial-state shift is the depth of r²SCAN's 1s level with no hole, less the mean in the perfect cell. For that, the levels of the half of the atoms that lie furthest from the defect are aligned with the perfect cell's. The O is the hydroxyl's, or at a vacancy the one within 4 Å whose level the vacancy changes most, up or down. It's compared with the O at the same site of the perfect film. A film's spectrum would be the mean over all its O. In, Ga and Zn count as bonded to O within 2.65, 2.35 and 2.5 Å, and to H within 2.45, 2.2 and 2.25, and H to O within 1.3.", "film's_making": "The film is modelled by 7 cubic, periodic and stoichiometric cells of 174 atoms, with no surface and no hydrogen of their own. A learned potential cooled each from a melt, at 30 K/ps from 1,900 to 700 K, at no pressure. Most compositions were cooled more slowly, but those like this one then tend to crystallise. 1 more of this film's cells was dropped for beginning to crystallise. r²SCAN relaxed the cells to zero pressure, though a cube keeps a shear stress of about 1 GPa, and aged them: it put a vacancy (neutral, and +2) or a proton at each O, or a hydride beside each metal atom, relaxed, undid that and relaxed again, and kept any form that was over 0.04 eV lower with no O–O or metal–metal bond. A wider search can still find lower ones. A sputtered or ALD film isn't made so, and its structure may differ.", "known_errors": "At three sites in r²SCAN with a whole hole, a 3×3×3 mesh in place of the four k-points changed the cross-section by 1% on average, and moved the edge and peaks by at most 0.1 eV, though a faint peak can come or go. No larger cell was tried, and no second code has repeated a spectrum.", "lab_check": "Six measured peaks of crystalline β-Ga₂O₃, In₂O₃ and Mg(OH)₂ were compared with our nearest ones. On the scale that we had fixed beforehand, from the highest peaks of ZnO and MgO, r²SCAN's with a whole hole were 1.0 eV off on average, or 30% of the peaks' spacing, which misses our bar of 15%. That matched different peaks of MgO, so after seeing the spectra we set the scale here on ZnO alone. On it the miss is 0.5 eV (15%) with a whole hole in either functional, which is no fresh test. Half a hole does as well on the oxides, but gives no separate first peak in the hydroxide. The heights weren't checked, and we found no measured spectrum of a film like these or of a defect.", "series": "O K edges: oxygen vacancies in amorphous In–Zn oxide (In:Zn = 5:1)", "cell": {"name": "cell 5, site 156", "atoms_with_no_defect": "In60 Zn12 O102", "side_Å": 13.24, "film's_density_g/cm³": 6.63}, "charge": "0", "metals_about_the_vacant_site_in_the_perfect_film": "In3", "atoms_within_4_Å_of_the_defect_or_described_below,_by_their_numbers_in_this_cell,_xyz_in_Å": "the vacant site: 0.00 0.00 0.00; In 25: -0.23 1.08 -1.37; In 55: -0.21 1.00 1.64; O 135: 0.16 -1.13 2.07; In 0: -0.56 -2.31 0.56; O 124: -2.43 0.36 -1.69; O 94: -0.76 -2.53 -1.51; Zn 63: 2.06 -1.08 1.97; O 116: 2.98 0.43 1.07; O 77: 2.16 1.91 -1.45; O 136: -2.14 0.76 2.33; O 167: -0.20 0.18 -3.33; O 78: 0.75 3.00 1.28; O 137: -2.71 -2.26 0.32; O 170: -0.23 3.06 -2.10; O 104: 1.08 1.09 3.44; In 36: -1.71 -1.28 -3.11; O 123: -2.33 2.98 0.30; In 33: 3.06 2.40 0.41; O 166: 3.26 -2.17 0.81", "about_this_form": ["In r²SCAN this form's highest filled level lies 0.3 to 0.7 eV under the conduction edge. "], "O": "atom 135", "is": "the most changed O within 4 Å", "neighbours_(and_how_many_O_each_metal_has)": "Zn at 1.90 Å (4 O), In at 2.05 Å (5 O), In at 2.21 Å (4 O), In at 2.38 Å (6 O)", "from_the_defect_Å": 2.36, "in_the_perfect_film": "Zn at 1.89 Å (4 O), In at 2.13 Å (6 O), In at 2.19 Å (6 O), In at 2.23 Å (5 O)", "moved_from_there_Å": 0.27, "initial-state_shift_in_r²SCAN_eV": 0.59, "of_which_the_change_from_the_perfect_film_eV": 0.57, "absorption_in_the_perfect_film": {"cross-section_in_Mb_at_every_0.5_eV_from_528_eV": {"r²SCAN, whole hole": "0.00 0.00 0.00 0.00 0.01 0.02 0.07 0.16 0.30 0.47 0.64 0.85 1.10 1.12 0.88 0.63 0.54 0.54 0.57 0.58 0.65 0.77 0.87 0.83 0.71 0.57 0.45 0.38 0.36 0.34 0.32 0.33 0.36 0.37 0.39 0.38 0.38 0.39 0.40 0.42 0.43", "r²SCAN, half a hole": "0.00 0.00 0.00 0.01 0.03 0.06 0.12 0.22 0.33 0.47 0.64 0.85 0.98 1.07 1.04 0.81 0.68 0.66 0.64 0.68 0.77 0.91 1.01 1.02 0.92 0.76 0.61 0.51 0.45 0.39 0.38 0.40 0.41 0.44 0.43 0.42 0.43 0.44 0.45 0.48 0.48", "LAK, whole hole": "0.00 0.00 0.00 0.00 0.01 0.03 0.08 0.18 0.31 0.47 0.63 0.86 1.10 1.09 0.82 0.60 0.52 0.52 0.54 0.55 0.62 0.74 0.82 0.78 0.68 0.55 0.43 0.36 0.35 0.34 0.31 0.32 0.34 0.37 0.38 0.37 0.37 0.39 0.40 0.42 0.43"}, "peaks_in_eV_(and_Mb)": {"r²SCAN, whole hole": "534.3 (1.15), 539.1 (0.87)", "r²SCAN, half a hole": "534.7 (1.09), 539.3 (1.03)", "LAK, whole hole": "534.2 (1.14), 539.0 (0.82)"}, "edge_eV": {"r²SCAN, whole hole": 531.84, "r²SCAN, half a hole": 531.66, "LAK, whole hole": 531.79}, "mean_energy_eV": {"r²SCAN, whole hole": 538.67, "r²SCAN, half a hole": 538.82, "LAK, whole hole": 538.66}}, "absorption_with_the_defect": {"cross-section_in_Mb_at_every_0.5_eV_from_528_eV": {"r²SCAN, whole hole": "0.00 0.00 0.00 0.00 0.01 0.03 0.12 0.32 0.54 0.64 0.66 0.73 0.90 1.02 0.97 0.74 0.55 0.51 0.54 0.59 0.68 0.76 0.71 0.64 0.63 0.54 0.43 0.36 0.33 0.33 0.32 0.29 0.29 0.32 0.33 0.32 0.31 0.33 0.38 0.43 0.46", "r²SCAN, half a hole": "0.00 0.00 0.00 0.01 0.04 0.09 0.19 0.40 0.64 0.73 0.69 0.79 0.92 1.01 1.06 0.88 0.70 0.65 0.65 0.74 0.87 0.89 0.81 0.81 0.80 0.67 0.56 0.47 0.44 0.40 0.35 0.34 0.36 0.38 0.36 0.34 0.35 0.38 0.43 0.47 0.48", "LAK, whole hole": "0.00 0.00 0.00 0.00 0.01 0.05 0.16 0.36 0.53 0.59 0.63 0.75 0.93 1.01 0.92 0.67 0.51 0.48 0.50 0.56 0.66 0.73 0.67 0.61 0.60 0.51 0.41 0.36 0.33 0.32 0.31 0.27 0.28 0.31 0.33 0.32 0.31 0.33 0.38 0.43 0.45"}, "peaks_in_eV_(and_Mb)": {"r²SCAN, whole hole": "534.6 (1.02), 538.5 (0.76)", "r²SCAN, half a hole": "532.4 (0.73), 534.9 (1.07), 538.3 (0.90), 544.6 (0.38)", "LAK, whole hole": "534.5 (1.01), 538.5 (0.73)"}, "edge_eV": {"r²SCAN, whole hole": 531.35, "r²SCAN, half a hole": 531.17, "LAK, whole hole": 531.24}, "mean_energy_eV": {"r²SCAN, whole hole": 538.33, "r²SCAN, half a hole": 538.33, "LAK, whole hole": 538.3}}, "change_from_the_perfect_film_eV": {"edge": {"r²SCAN, whole hole": -0.48, "r²SCAN, half a hole": -0.49, "LAK, whole hole": -0.55}, "mean energy": {"r²SCAN, whole hole": -0.35, "r²SCAN, half a hole": -0.49, "LAK, whole hole": -0.35}}, "run_times": ["r²SCAN ground state, with core levels and field gradients, in VASP, 2 runs (173 to 174 atoms): 475 to 602 s each on 16 vCPUs (AMD EPYC).", "r²SCAN single point with a core hole, and its absorption at that density, in VASP, 2 runs (173 to 174 atoms): 1,727 to 1,766 s each on 16 vCPUs (AMD EPYC).", "r²SCAN single point with half a core hole, and its absorption at that density, in VASP, 2 runs (173 to 174 atoms): 1,879 to 2,069 s each on 16 vCPUs (Intel Xeon).", "LAK single point with a core hole, and its absorption at that density, in VASP, 2 runs (173 to 174 atoms): 1,610 to 2,683 s each on 16 vCPUs (AMD EPYC).", "LAK ground state, with core levels and field gradients, in VASP, 2 runs (173 to 174 atoms): 524 to 847 s each on 16 vCPUs (AMD EPYC)."]}